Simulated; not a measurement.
{"formula": "MgCN2", "space_group": "P6_3/mmc", "property": "point defect", "of": {"defect": "Si on N's site"}, "method": {"name": "r²SCAN supercell at one k-point, searched from several starting structures in PBEsol, corrected for its size, and set against HSE06's band edges", "program": "VASP 6.6.1, with our DFT code for the band edges and the permittivity, and pydefect 0.10.1 for the correction", "known_error": "Twenty-four acceptors' levels were 0.26 eV from measured ones on average, and mostly too deep, and localised holes were up to 0.8 eV too deep; formation energies were 0.5 eV off for Schottky and Frenkel pairs, nearly all in halides, and a like calculation of neutral oxygen vacancies was 0.8 eV off."}, "notes": ["Charges from +3 to −1 were calculated, in a supercell of 72 atoms whose images lie 9.8 Å apart. There, at one mean-value k-point, away from Γ, VASP relaxed 16 defect structures with PBEsol, and then, with r²SCAN, the best at each charge that the defect held. A relaxation stops, often at its first step in the second functional, once it is predicted to gain under 4 meV more in the first or 8 meV in the second, and that gain is counted. One that runs out of steps may have up to 50 meV left. The size correction (after Kumagai and Oba) uses a static permittivity of 6.0 to 12.1 by axis.", "The remaining notes are on the crystal's structure and ground state.", "The gap in r²SCAN is typically 20 to 30% too narrow, by our tests."], "caution": "Some of these results are doubtful; see the notes after them.", "values": {"host_band_gap_eV": 4.97, "stable_charges": [3, 1, 0, -1], "further_charges_may_be_stable": true, "transition_levels": [{"charges": "+3/+1", "above_valence_band_eV": 1.42, "below_conduction_band_eV": 3.55}, {"charges": "+1/0", "above_valence_band_eV": null, "below_conduction_band_eV": null}, {"charges": "0/-1", "above_valence_band_eV": 3.32, "below_conduction_band_eV": 1.65, "kind": "hole localised at the defect"}], "formation_energy_with_fermi_level_at_valence_band_top_eV": {"+3": 3.23, "+2": 4.67, "+1": 6.06, "0": 7.72, "-1": 11.05}, "formation_energy_with_fermi_level_in_mid_gap_eV": 7.72, "growth_for_these_energies": {"favours_the_defect": "most", "chemical_potentials_from_elements_at_0_K_eV": {"Si": -2.46, "N": -1.11}, "in_equilibrium_with": ["elemental C", "solid Mg₃N₂ from the Materials Project", "solid MgSiN₂ from the Materials Project"]}, "unpaired_electrons": {"+3": 0, "+1": 0, "0": 1, "-1": 0}, "capture_of_a_carrier": {"charge_before": 0, "captures": "electron", "zero_phonon_line_eV": 1.65, "relaxation_energy_eV": 0.7, "mean_phonon_energy_meV": 103, "huang_rhys_factor": 6.8, "classical_barrier_to_nonradiative_capture_eV": 0.32, "emission_peak_if_radiative_eV": 0.94, "emission_width_at_300_K_eV": 0.65}}, "structure": {"cell": {"a": 3.263, "c": 9.421}, "sites": [["Mg", "2a", 0, 0, 0], ["C", "2c", "1/3", "2/3", 0.25], ["N", "4f", "1/3", "2/3", 0.1202]], "relaxed_in": "r²SCAN", "starting_structure": "a calculated one from the Alexandria database"}, "ground_state": {"method": "r²SCAN", "program": "our DFT code", "energy_above_hull_meV_per_atom": 0, "magnetic_order": "none"}, "notes_on_the_results": {"notes": ["Aligned by the mean electrostatic potential, HSE06's valence-band top lies 0.53 eV below r²SCAN's, and its conduction-band bottom 0.26 eV above r²SCAN's, whose gap is 4.18 eV with the supercell's settings. Unless it is said below, a deep level stays put while those edges move, so its depth changes by that edge's shift.", "The level (+3/+1) takes more than one electron at once, but there the charge +2 lies 0.03 eV higher, so near that a negative U isn't shown. The level (+1/0) isn't settled, since if the localised hole comes out too deep, it comes out too near the valence band. The crossing (+1/−1) doesn't depend on that, and lies 2.49 eV above the valence-band top. At the level (0/−1) the hole is localised on and around one Si (one with 1 C and 3 Mg neighbours). Its energy is taken from the orbital that it empties, in the distorted cell with that orbital filled, since r²SCAN would spread it out, and moves with the valence-band top from r²SCAN to HSE06.", "At a charge of −1, it has 1 C at 1.65 Å and 3 Mg at 2.47 Å, where N had 1 C at 1.22 Å and 3 Mg at 2.20 Å. At a charge of +1, it has 1 C at 1.72 Å, 1 N at 1.91 Å and 2 Mg at 2.47 Å, where N had 1 C at 1.22 Å and 2 Mg at 2.20 Å, and lies 0.8 Å off the site, and one N atom has moved 0.8 Å towards the defect's site. At a charge of +3, it has 2 N at 1.80 Å and 1 C at 1.86 Å, where N had 1 C at 1.22 Å, and lies 1.3 Å off the site, and one C atom has moved 0.8 Å away from the defect's site. At a charge of 0 the defect has the localised hole. 39% of its orbital is on one Si, with 22% on one N and 10% on one C nearby. The Si's bond to C, of 1.65 Å, lengthens by 0.02 Å, and its 3 bonds to Mg, of 2.47 Å, lengthen by between 0.02 and 0.08 Å.", "At a charge of 0 the defect can capture an electron from the conduction-band bottom, which frees 1.65 eV. The atoms then move, by 1.2 amu^½ Å in mass-weighted distance, and give 0.70 eV to phonons, so the emission peaks at 0.94 eV. Of that relaxation, 0.38 eV is the correction for the cell's size, mostly for the ions' polarisation beyond it. The motion and its forces are only those within the cell. By the forces that set off that motion, the phonons' mean energy is 103 meV, and so the Huang–Rhys factor is 6.8. That makes the band 0.63 eV wide at half its height in the cold, and 0.65 eV at 300 K. The two states' parabolas cross 0.32 eV up, which is the classical barrier to capture without light. Any error in HSE06's gap passes into these energies. Stiff modes rule the phonons' mean energy, so the Huang–Rhys factor is a lower bound. The electron is taken from its band's edge, though by this method it first traps itself in this crystal, by 0.70 eV, which would lower the zero-phonon line by as much. In our tests in GaN, this method's emission peaks were 0.15 to 0.9 eV too low.", "By this method a hole also traps itself in the perfect crystal, by perhaps 0.22 eV, so no more than the rest of its depth binds it to the defect.", "These numbers aren't settled, and are only for information. Counted from the valence-band top, the runs put the level (+1/0) at 1.66 eV.", "N₂ is taken as no richer than at 1000 K and 1 bar, and all else is at 0 K. The supercell's shape and volume were held, and the strain around this Si reaches its images, so the formation energies may be too high or too low.", "The size correction reaches 2.7 eV, so the energy at a charge of +3 is less sure. No charge more positive than +3 was calculated, though it may reach one, so a level may be missing, and the formation energy too high. Only the nearest neighbours are listed, so longer bonds may be left out. HSE06 often makes so wide a gap too narrow, by a few tenths of an eV or, in the widest, by over 2 eV, so levels may lie further from one edge or both than is given, and one just inside the true gap may be missed. The edges' error also passes into the formation energies of charged states, and of those with a shallow or localised carrier.", "Another form of this crystal is 1 meV per atom lower, so this one may be unstable to a distortion that this supercell can't hold."]}, "run_times": {"this_property": ["Our DFT code, r²SCAN single point (8 atoms, 147 k-points): 5 s on 4 vCPUs (AMD EPYC).", "Our DFT code, HSE06 single point (8 atoms, 72 k-points): 5 s on 16 vCPUs (Intel Xeon).", "Our DFT code, r²SCAN single point with band energies (8 atoms, 243 k-points, bands at 4 k-points): 3 s on 4 vCPUs (AMD EPYC).", "Our DFT code, r²SCAN DFPT Γ-point phonons, permittivity and Born charges with their ground state (8 atoms, 147 k-points, further k-points of its own for the field's response): 25 s on 4 vCPUs (AMD EPYC).", "pydefect, finite-size charge corrections, 24 runs: 2 to 4 s each on 4 vCPUs (AMD EPYC), summing to 56 s.", "Its runs, timed or not, include those on the perfect crystal, and any on an element, but not those behind its hull of competing phases."]}}